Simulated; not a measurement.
{"formula": "Y3RhIn3Sn2", "space_group": "P-62m", "property": "relaxed structure and formation energy", "method": {"name": "r²SCAN", "program": "dft", "known_error": "On alloys and other crystals with few anions or none in our tests, it missed measured formation enthalpies by 0.05 eV per atom and volumes by 1.5% on average. Its competing phases and elements may have used any of our builds. Put on one zero, their energies agreed within 0.13 meV per atom in nine of ten, but about one magnetic run in fifty ended in another state."}, "notes": ["A learned potential took the relaxation's first steps, and DFT finished it. No distortion of lower symmetry was looked for, except any that an order of spins or orbitals brings, so the crystal may be unstable against one.", "The values with spin–orbit coupling rest on a further run, with no atom moved. All the others leave it out.", "The hull is built from a list of measured and predicted phases of these elements, in the same method. Most of those were relaxed by a learned potential and then loosely by DFT, which in a few left the potential's cell as it was.", "In our tests the cohesive energies of 22 transition metals missed by 0.4 eV per atom on average, and a compound carries its elements' errors in proportion.", "The states at the Fermi level are averaged over about 0.1 eV.", "Our list of phases has no other structure of this formula, so none was compared.", "r²SCAN puts grey tin, the reference for Sn, about 0.1 eV per atom too far below white tin, the metal (against the real difference in Mehl et al., arXiv:2010.07168). So a metal's formation energy can be about 0.1 eV too high for each Sn atom, as our fit to measured intermetallics also finds, with a wide scatter. That changes its energy above the hull only where elemental Sn is a competing phase."], "values": {"formation_energy_eV_per_atom": -0.768, "energy_above_hull_meV_per_atom": 0, "cohesive_energy_eV_per_atom": 4.27, "band_gap_eV": 0.0, "states_at_fermi_level_per_eV_per_atom": 0.27, "unenhanced_sommerfeld_coefficient_mJ_per_K2_per_mol_of_atoms": 0.64, "density_g_per_cm3": 7.31, "volume_Å3_per_atom": 24.01, "magnetic_order": "none", "formation_energy_with_spin_orbit_eV_per_atom": -0.771, "band_gap_with_spin_orbit_eV": 0.0, "states_at_fermi_level_with_spin_orbit_per_eV_per_atom": 0.27, "dimensions_of_bonding": 3, "is_polar": false, "nearest_neighbours_Å": {"Rh–In": 2.82, "In–Sn": 2.95, "Y–Rh": 2.95}, "neighbours": {"Y": "1 Rh at 2.95 Å, 4 Sn at 3.20 Å and 6 In (4 at 3.38 and 2 at 3.58 Å)", "Rh": "6 In at 2.82 Å and 3 Y at 2.95 Å", "In": "2 Rh at 2.82 Å, 2 Sn at 2.95 Å, 2 In at 3.05 Å and 6 Y (4 at 3.38 and 2 at 3.58 Å)", "Sn": "3 In at 2.95 Å and 6 Y at 3.20 Å"}, "lowest_mixture_of_other_formulas": [{"formula": "Y2RhIn8", "space_group": "P4/mmm", "share_of_atoms": 0.349, "formation_energy_eV_per_atom": -0.538, "structure_is_by_analogy": true}, {"formula": "YSn", "space_group": "Cmcm", "share_of_atoms": 0.318, "formation_energy_eV_per_atom": -0.853, "structure_is_by_analogy": true}, {"formula": "YRhSn", "space_group": "P-62m", "share_of_atoms": 0.191, "formation_energy_eV_per_atom": -0.951, "structure_is_from": "the Materials Project"}, {"formula": "Y3RhIn5", "space_group": "P-62m", "share_of_atoms": 0.143, "formation_energy_eV_per_atom": -0.718, "structure_is_by_analogy": true}], "energy_above_that_mixture_meV_per_atom": -25}, "structure": {"cell": {"a": 7.525, "c": 4.407}, "sites": [["Y", "3f", 0.3914, 0, 0], ["Rh", "1a", 0, 0, 0], ["In", "3g", 0.766, 0, 0.5], ["Sn", "2d", "1/3", "2/3", 0.5]], "relaxed_in": "r²SCAN", "before_relaxation": {"source": "a calculated one from the Alexandria database", "space_group": "P-62m", "cell": {"a": 7.569, "c": 4.41}, "sites": [["Y", "3f", 0.3926, 0, 0], ["Rh", "1a", 0, 0, 0], ["In", "3g", 0.765, 0, 0.5], ["Sn", "2d", "1/3", "2/3", 0.5]]}}, "notes_on_the_results": {"notes": ["The formation energy is relative to hcp Y (ferromagnetic in r²SCAN, unlike the real metal; the moments lower that metal by about 40 meV per Y atom), fcc Rh, tetragonal In and grey Sn.", "The relaxed crystal is itself among the listed phases, one from Alexandria.", "No lower state came from starting with parallel spins."]}, "run_times": {"relaxation_and_ground_state": ["The learned potential PET-MAD, first guess at the structure, which DFT may not use (9 atoms): 12 s on 4 vCPUs (AMD EPYC).", "r²SCAN single point, 5 runs (9 atoms): from 11 s (200 k-points, light settings) to 23 s (200 k-points, spin-polarised, light settings) on 4 vCPUs (AMD EPYC), summing to 95 s.", "r²SCAN relaxation (9 atoms, 225 k-points, 4 steps): 25 s on 4 vCPUs (AMD EPYC).", "r²SCAN single point with band energies (9 atoms, 243 k-points, bands at 116 k-points): 13 s on 16 vCPUs (AMD EPYC).", "r²SCAN single point with density of states (9 atoms, 112 k-points, 896-point k-mesh for the density of states): 19 s on 4 vCPUs (AMD EPYC).", "r²SCAN+SOC single point with density of states (9 atoms, 112 k-points, 896-point k-mesh for the density of states): 24 s on 16 vCPUs (AMD EPYC).", "Together these used 20 vCPU-minutes."]}}